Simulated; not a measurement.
{"formula": "SnS", "space_group": "Pnma", "property": "point defect", "of": {"defect": "Cl on S's site"}, "method": {"name": "r²SCAN+rVV10 supercell at one k-point, searched from several starting structures in PBEsol, corrected for its size, and set against HSE06's band edges", "program": "VASP 6.6.1, with our DFT code for the band edges and the permittivity, and pydefect 0.10.1 for the correction", "known_error": "Twenty donors' levels were 0.15 eV from measured ones on average, but the seven deeper than 0.1 eV were 0.4 off and the worst 1.4; formation energies were 0.5 eV off for Schottky and Frenkel pairs, nearly all in halides, and a like calculation of neutral oxygen vacancies was 0.8 eV off."}, "notes": ["Charges from +1 to −1 were calculated, in a supercell of 48 atoms whose images lie 9.7 Å apart. There, at one mean-value k-point, away from Γ, VASP relaxed eight defect structures with PBEsol, and then, with r²SCAN+rVV10, the best at each charge that the defect held. A relaxation stops, often at its first step in the second functional, once it is predicted to gain under 4 meV more in the first or 8 meV in the second, and that gain is counted. One that runs out of steps may have up to 50 meV left. The size correction (after Kumagai and Oba) uses a static permittivity of 23 to 33 by axis."], "caution": "The crystal's structure or ground state is in some doubt; see the notes after the results.", "values": {"host_band_gap_eV": 1.18, "stable_charges": [1, 0], "further_charges_may_be_stable": true, "transition_levels": [{"charges": "+1/0", "above_valence_band_eV": 1.17, "below_conduction_band_eV": 0.0, "kind": "shallow donor"}], "formation_energy_with_fermi_level_at_valence_band_top_eV": {"+1": -0.2, "0": 0.98, "-1": 2.95}, "formation_energy_with_fermi_level_in_mid_gap_eV": 0.39, "growth_for_these_energies": {"favours_the_defect": "most", "chemical_potentials_from_elements_at_0_K_eV": {"Cl": -1.83, "S": -1.04}, "in_equilibrium_with": ["elemental Sn", "solid SnCl₂ from the Materials Project"]}}, "structure": {"cell": {"a": 11.176, "b": 3.956, "c": 4.444}, "sites": [["Sn", "4c", 0.1186, 0.25, 0.1289], ["S", "4c", 0.3501, 0.25, 0.0154]], "relaxed_in": "r²SCAN+rVV10", "starting_structure": "a measured one from the Crystallography Open Database"}, "ground_state": {"method": "r²SCAN+rVV10", "program": "our DFT code", "energy_above_hull_meV_per_atom": 0, "magnetic_order": "none"}, "notes_on_the_results": {"notes": ["Aligned by the mean electrostatic potential, HSE06's valence-band top lies 0.15 eV below r²SCAN+rVV10's, and its conduction-band bottom 0.05 eV above r²SCAN+rVV10's, whose gap is 0.98 eV with the supercell's settings. These values leave out spin–orbit coupling, which narrows the ground state's gap by 0.02 eV. Unless it is said below, a deep level stays put while those edges move, so its depth changes by that edge's shift.", "The level (+1/0) is shallow: no deeper state of its electron was found by a search that began in PBEsol, and a hydrogen-like model with a calculated band mass of 0.25 free-electron masses binds it by under 0.01 eV. No negative state was found to be stable in the gap (though the crossing (+1/−1) lies only 0.39 eV inside the conduction band).", "At a charge of +1, it has 5 Sn at 2.82 to 3.43 Å, where S had 5 Sn at 2.64 to 3.39 Å.", "At a charge of −1 it or the atoms near it can rearrange, but the best such structure that was found misses being stable by 0.79 eV where it comes nearest: it has 6 Sn at 2.82 to 3.17 Å and 1 S at 3.29 Å, where S had 3 Sn at 2.64 Å, and lies 0.8 Å off the site.", "At a charge of −1 each of the search's usual starting structures that settled in PBEsol left the extra electrons in its conduction band, which lies too low, or just below it, in an orbital that reaches far from the defect. In the perfect supercell, the best of nine other k-points puts the lowest empty level 0.10 eV higher than the usual one does. So four distorted starting structures were relaxed again at that k-point, whose total energies can't be set against the usual one's. The lowest structure that kept those electrons localised was relaxed in r²SCAN+rVV10 at the usual k-point, and kept them there too. Their orbital's largest share, 24%, is on one Sn. In that structure two Sn have closed up from 4.13 to 3.45 Å apart, and have 24% and 15% of the orbital.", "Cl₂ is taken as no richer than at 1000 K and 1 bar, and all else is at 0 K. With the Fermi level less than 0.20 eV above the valence-band top its energy is below zero, so it would form until it had pushed the Fermi level back.", "A DX centre isn't ruled out, since the search tried only a few distorted starting structures at a charge of −1. Only the nearest neighbours are listed, so longer bonds may be left out.", "The remaining notes are on the crystal's structure and ground state.", "At its size, the gap in r²SCAN+rVV10 is typically 20 to 40% too narrow, by our tests, and can be under half the real one."]}, "run_times": {"this_property": ["Our DFT code, r²SCAN single point, 2 runs (8 atoms): 4 s (50 k-points) and 9 s (210 k-points) on 4 vCPUs (Intel Xeon 6975P-C).", "Our DFT code, r²SCAN single point with band energies, 5 runs (8 atoms): from 5 s (50 k-points, bands at 6 k-points) to 11 s (50 k-points, bands at 35 k-points) on 4 vCPUs, summing to 38 s.", "Our DFT code, HSE06 single point with band energies (8 atoms, 72 k-points, bands at 8 k-points): 2.0 min on 16 vCPUs (AMD EPYC).", "Our DFT code, r²SCAN DFPT Γ-point phonons, permittivity and Born charges with their ground state (8 atoms, 120 k-points, 360-point k-mesh for the density and further k-points of its own for the field's response): 6.5 min on 4 vCPUs (Intel Xeon Platinum 8488C).", "pydefect, finite-size charge corrections, 9 runs: 2 to 3 s each on 4 vCPUs (AMD EPYC), summing to 26 s.", "Its runs, timed or not, include those on the perfect crystal, and any on an element, but not those behind its hull of competing phases."]}}